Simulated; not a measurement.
{"series": "Wet etching by H₃PO₄, with 3 further water molecules: Si–H, with SiH₃ or OSiH₃ on the centre", "what_changes": "the number of OSiH₃ groups on the centre", "about": "These values are gathered from the members' own records, and the series may have further members that aren't given here. A pair of members is compared in the methods that have both. The methods disagree on it if two put it in opposite orders, each by more than any stated margin, and it's otherwise too close to tell if one is within that margin. Signs are counted likewise. A percentage is null where the mean size is within the margin. Agreement between methods doesn't show that they're right.", "quantities": [{"quantity": "the free-energy barrier at 25 °C, in kJ/mol, as the largest rise from the separate reactants, their complex or an intermediate", "methods_and_checks": ["Each cluster is a free molecule, whose name gives the bond that breaks after a dash, or as atoms 1 and 2 of its SMILES, and one step's rate isn't a film's etch rate. The functionals' values are def2-TZVPD single points by PySCF 2.15.1, in SMD water unless another continuum is named, on B3LYP-D4's structures, which a learned potential proposed, and with B3LYP-D4's vibrations. Any CCSD(T) is Psi4 1.11's DLPNO, with MP2's correction to the basis limit and ωB97M-V's solvation. The separate reactants are the cluster alone, and the etchant with its waters, each at 1 mol/L but for water, which is pure. Every method's barrier is along the path whose top is the lowest found by ωB97M-V, though it may start from a minimum beside that path, and every method's highest free energy is on that same path, which needn't be the lowest by the other methods. These calculations missed their check against measurements. ωB97M-V's barriers are 13 kJ/mol (17%) off on average for molecules in water, and order 49 of 53 clearly different pairs rightly, but its differences are about as far off as the measured ones are large. Against films' etch rates it's 27 kJ/mol (30%) off for Si, Ge and their compounds, and 44 (54%) too low for metals' oxides. It orders only 24 of 35 clear pairs of films rightly, and wrongly makes nitride faster than silica in dilute HF, and Ge slower than Si in H₂O₂."], "members": [{"member": "Si(SiH₃)₃–H", "note": "Direct.", "ωB97M-V": 117.6, "PBE0-D3(BJ)": 111.5, "r²SCAN-D4": 108.8, "LC-ωPBE-D3(BJ)": 115.0, "ωB97M-V in C-PCM": 132.9}, {"member": "Si(OSiH₃)₃–H", "note": "Associative.", "ωB97M-V": 113.4, "PBE0-D3(BJ)": 97.8, "r²SCAN-D4": 87.0, "LC-ωPBE-D3(BJ)": 106.2, "ωB97M-V in C-PCM": 115.7}], "agreement": {"margin": 4.0, "all methods": {"on_each_member's_sign": {"agree": 2, "disagree": 0}, "on_each_pair's_order": {"agree": 1, "disagree": 0}}, "PBE0-D3(BJ) against ωB97M-V": {"on_each_member's_sign": {"agree": 2, "disagree": 0}, "on_each_pair's_order": {"agree": 1, "disagree": 0}, "mean_difference": -10.9, "mean_absolute_difference_as_percent_of_the_mean_size": 9.4, "mean_absolute_difference_in_changes_between_members_as_percent_of_their_mean_size": 226.2}, "r²SCAN-D4 against ωB97M-V": {"on_each_member's_sign": {"agree": 2, "disagree": 0}, "on_each_pair's_order": {"agree": 1, "disagree": 0}, "mean_difference": -17.6, "mean_absolute_difference_as_percent_of_the_mean_size": 15.2, "mean_absolute_difference_in_changes_between_members_as_percent_of_their_mean_size": 419.0}, "LC-ωPBE-D3(BJ) against ωB97M-V": {"on_each_member's_sign": {"agree": 2, "disagree": 0}, "on_each_pair's_order": {"agree": 1, "disagree": 0}, "mean_difference": -4.9, "mean_absolute_difference_as_percent_of_the_mean_size": 4.2, "mean_absolute_difference_in_changes_between_members_as_percent_of_their_mean_size": 109.5}, "ωB97M-V in C-PCM against ωB97M-V": {"on_each_member's_sign": {"agree": 2, "disagree": 0}, "on_each_pair's_order": {"agree": 1, "disagree": 0}, "mean_difference": 8.8, "mean_absolute_difference_as_percent_of_the_mean_size": 7.6, "mean_absolute_difference_in_changes_between_members_as_percent_of_their_mean_size": 309.5}}}, {"quantity": "the path's highest free energy above the separate reactants at 25 °C, in kJ/mol", "methods_and_checks": ["Each cluster is a free molecule, whose name gives the bond that breaks after a dash, or as atoms 1 and 2 of its SMILES, and one step's rate isn't a film's etch rate. The functionals' values are def2-TZVPD single points by PySCF 2.15.1, in SMD water unless another continuum is named, on B3LYP-D4's structures, which a learned potential proposed, and with B3LYP-D4's vibrations. Any CCSD(T) is Psi4 1.11's DLPNO, with MP2's correction to the basis limit and ωB97M-V's solvation. The separate reactants are the cluster alone, and the etchant with its waters, each at 1 mol/L but for water, which is pure. Every method's barrier is along the path whose top is the lowest found by ωB97M-V, though it may start from a minimum beside that path, and every method's highest free energy is on that same path, which needn't be the lowest by the other methods. These calculations missed their check against measurements. ωB97M-V's barriers are 13 kJ/mol (17%) off on average for molecules in water, and order 49 of 53 clearly different pairs rightly, but its differences are about as far off as the measured ones are large. Against films' etch rates it's 27 kJ/mol (30%) off for Si, Ge and their compounds, and 44 (54%) too low for metals' oxides. It orders only 24 of 35 clear pairs of films rightly, and wrongly makes nitride faster than silica in dilute HF, and Ge slower than Si in H₂O₂."], "members": [{"member": "Si(SiH₃)₃–H", "ωB97M-V": 117.6, "PBE0-D3(BJ)": 111.5, "r²SCAN-D4": 108.8, "LC-ωPBE-D3(BJ)": 115.0, "ωB97M-V in C-PCM": 132.9}, {"member": "Si(OSiH₃)₃–H", "ωB97M-V": 113.4, "PBE0-D3(BJ)": 97.8, "r²SCAN-D4": 87.0, "LC-ωPBE-D3(BJ)": 106.2, "ωB97M-V in C-PCM": 115.7}], "agreement": {"margin": 4.0, "all methods": {"on_each_member's_sign": {"agree": 2, "disagree": 0}, "on_each_pair's_order": {"agree": 1, "disagree": 0}}, "PBE0-D3(BJ) against ωB97M-V": {"on_each_member's_sign": {"agree": 2, "disagree": 0}, "on_each_pair's_order": {"agree": 1, "disagree": 0}, "mean_difference": -10.9, "mean_absolute_difference_as_percent_of_the_mean_size": 9.4, "mean_absolute_difference_in_changes_between_members_as_percent_of_their_mean_size": 226.2}, "r²SCAN-D4 against ωB97M-V": {"on_each_member's_sign": {"agree": 2, "disagree": 0}, "on_each_pair's_order": {"agree": 1, "disagree": 0}, "mean_difference": -17.6, "mean_absolute_difference_as_percent_of_the_mean_size": 15.2, "mean_absolute_difference_in_changes_between_members_as_percent_of_their_mean_size": 419.0}, "LC-ωPBE-D3(BJ) against ωB97M-V": {"on_each_member's_sign": {"agree": 2, "disagree": 0}, "on_each_pair's_order": {"agree": 1, "disagree": 0}, "mean_difference": -4.9, "mean_absolute_difference_as_percent_of_the_mean_size": 4.2, "mean_absolute_difference_in_changes_between_members_as_percent_of_their_mean_size": 109.5}, "ωB97M-V in C-PCM against ωB97M-V": {"on_each_member's_sign": {"agree": 2, "disagree": 0}, "on_each_pair's_order": {"agree": 1, "disagree": 0}, "mean_difference": 8.8, "mean_absolute_difference_as_percent_of_the_mean_size": 7.6, "mean_absolute_difference_in_changes_between_members_as_percent_of_their_mean_size": 309.5}}}, {"quantity": "the free energy of the whole reaction with the neutral reagent, between separate molecules with no explicit water at 25 °C, in kJ/mol", "methods_and_checks": ["Each cluster is a free molecule, whose name gives the bond that breaks after a dash, or as atoms 1 and 2 of its SMILES, and one step's rate isn't a film's etch rate. The functionals' values are def2-TZVPD single points by PySCF 2.15.1, in SMD water unless another continuum is named, on B3LYP-D4's structures, which a learned potential proposed, and with B3LYP-D4's vibrations. Any CCSD(T) is Psi4 1.11's DLPNO, with MP2's correction to the basis limit and ωB97M-V's solvation. The separate reactants are the cluster alone, and the etchant with its waters, each at 1 mol/L but for water, which is pure.", "Against eight measured equilibria, ωB97M-V's net reactions are 28 kJ/mol (109%) too favourable for the four in which HF replaces a borate's OH, and 6 (47%) off on average for the rest."], "members": [{"member": "Si(SiH₃)₃–H", "ωB97M-V": -34.2, "PBE0-D3(BJ)": -27.0, "r²SCAN-D4": -34.5, "LC-ωPBE-D3(BJ)": -34.4, "CCSD(T)": -32.8, "ωB97M-V in C-PCM": -39.3}, {"member": "Si(OSiH₃)₃–H", "ωB97M-V": -78.5, "PBE0-D3(BJ)": -71.7, "r²SCAN-D4": -82.9, "LC-ωPBE-D3(BJ)": -79.1, "CCSD(T)": -77.9, "ωB97M-V in C-PCM": -82.4}], "agreement": {"margin": 4.0, "all methods": {"on_each_member's_sign": {"agree": 2, "disagree": 0}, "on_each_pair's_order": {"agree": 1, "disagree": 0}}, "PBE0-D3(BJ) against ωB97M-V": {"on_each_member's_sign": {"agree": 2, "disagree": 0}, "on_each_pair's_order": {"agree": 1, "disagree": 0}, "mean_difference": 7.0, "mean_absolute_difference_as_percent_of_the_mean_size": 12.4, "mean_absolute_difference_in_changes_between_members_as_percent_of_their_mean_size": 0.9}, "r²SCAN-D4 against ωB97M-V": {"on_each_member's_sign": {"agree": 2, "disagree": 0}, "on_each_pair's_order": {"agree": 1, "disagree": 0}, "mean_difference": -2.35, "mean_absolute_difference_as_percent_of_the_mean_size": 4.2, "mean_absolute_difference_in_changes_between_members_as_percent_of_their_mean_size": 9.3}, "LC-ωPBE-D3(BJ) against ωB97M-V": {"on_each_member's_sign": {"agree": 2, "disagree": 0}, "on_each_pair's_order": {"agree": 1, "disagree": 0}, "mean_difference": -0.4, "mean_absolute_difference_as_percent_of_the_mean_size": 0.7, "mean_absolute_difference_in_changes_between_members_as_percent_of_their_mean_size": 0.9}, "CCSD(T) against ωB97M-V": {"on_each_member's_sign": {"agree": 2, "disagree": 0}, "on_each_pair's_order": {"agree": 1, "disagree": 0}, "mean_difference": 1.0, "mean_absolute_difference_as_percent_of_the_mean_size": 1.8, "mean_absolute_difference_in_changes_between_members_as_percent_of_their_mean_size": 1.8}, "ωB97M-V in C-PCM against ωB97M-V": {"on_each_member's_sign": {"agree": 2, "disagree": 0}, "on_each_pair's_order": {"agree": 1, "disagree": 0}, "mean_difference": -4.5, "mean_absolute_difference_as_percent_of_the_mean_size": 8.0, "mean_absolute_difference_in_changes_between_members_as_percent_of_their_mean_size": 2.7}}}]}